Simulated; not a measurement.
{"formula": "La3N2", "space_group": "P-3m1", "property": "phonon-limited electrical resistivity", "method": {"name": "An attempt at harmonic phonons and their coupling to the electrons by linear response in r²SCAN, without spin–orbit coupling, and then at the Boltzmann equation, whose result our own script scales to the converged plasma energy", "program": "dft", "known_error": "In our tests it gave 0.35 to 1.6 times the measured resistivities of 37 compounds, and typically 0.85 times."}, "notes": ["The DFT code relaxed the crystal again in r²SCAN, where its volume is 1.7% larger and its cell's proportions change by 2%. Linear response gave its harmonic phonons and their coupling to the electrons, on a mesh that stands for a supercell 16 Å wide. The electrons' smearing of 0.4 eV, with which the phonons were calculated, can hide a weak charge-density wave. For the sums over the Fermi surface, the phonons and their coupling were interpolated onto a much denser mesh.", "The second relaxation and the linear response have no dispersion forces."], "caution": "Some of these results are doubtful; see the notes after them.", "values": {"resistivity_300K_microohm_cm": null}, "structure": {"cell": {"a": 3.715, "c": 9.617}, "sites": [["La", "1a", 0, 0, 0], ["La", "2d", "1/3", "2/3", 0.3018], ["N", "2d", "1/3", "2/3", 0.8284]], "relaxed_in": "r²SCAN+rVV10", "starting_structure": "a calculated one from the Open Quantum Materials Database"}, "ground_state": {"method": "r²SCAN+rVV10", "program": "dft", "energy_above_hull_meV_per_atom": 3, "magnetic_order": "ferromagnetic", "kind_of_order_is_decided_in_this_method": false}, "notes_on_the_results": {"notes": ["No value is given. The ground state has moments, which a run in PBEsol didn't keep, and this calculation is of the crystal without them.", "The run's numbers follow all the same. They may be far off.", "By the Boltzmann equation, phonons give a perfect crystal 61.8 μΩ cm at 300 K, as the inverse of its mean conductivity. It is 48.2 in the plane of a and b, and 142 along c.", "Carriers, in r²SCAN: a plasma energy of 3.24 eV, 0.68 states per eV per atom at the Fermi level, and a root mean square speed of 0.37 × 10⁶ m/s. The plasma energy is a root mean square over directions. It is 3.71 in the plane of a and b, and 1.97 along c.", "Scattering: λ = 0.52, and λ_tr = 0.58 with each collision counted by how much it turns the current. Half of λ_tr comes from phonons under 13.7 meV. The lifetime, by Drude's formula, is 7.54 fs.", "In μΩ cm, the resistivity is 1207 λ_tr over the square of the plasma energy in eV, times 0.94 for how fully 300 K excites the phonons, and times 0.99 for the rest: the current favours the states that scatter least, and the bands change within kT of the Fermi level. With only the temperature and the phonons' excitation changed, as in Ziman's formula, it rises by 0.370% per K at 300 K, and falls to 9.90 μΩ cm at 77 K, where that formula errs high. Half of the resistivity at 77 K comes from phonons under 11.3 meV.", "The mean free path, weighted by the current, is 3.10 nm. A square wire 8 nm wide along a, the best of three directions at right angles, would have 60.8 μΩ cm, if its walls scatter every electron diffusely. Wires in other directions may differ: in our two tests on cubic metals, they gave up to 7% more in NiAl, and about twice as much in ReO₃.", "By Drude's formula, the resistivity is scaled from the plasma energy on the Fermi surface's mesh to the converged one. The mean free path isn't scaled, and its change with the mesh isn't given. With an eighth of the points on the mesh for the Fermi surface, the resistivity comes out within 1%, and the wire's differs by 1%. The density of states on the mesh for the Fermi surface is 3% below the converged one, so λ is probably about as much too low. The figure that is given for the states at the Fermi level is the converged one, and not the mesh's. There were 2 runs, in which the phonons' mesh, the k-points and the Fermi surface's mesh stood for supercells of the following widths. At 11, 33 and 89 Å, some phonons came out imaginary between the calculated wavevectors. The run at 16, 32 and 97 Å gave this result. Since another run had very soft or imaginary phonons, the crystal may be nearly unstable, and the result is rougher than usual. At q = (0, 0, 0.5) and q = (0.5, 0, 0.5) in the reciprocal axes of the cell that is given, where a distortion would double the primitive cell, the phonons are merely interpolated, so an instability there could be missed. Plainly interpolated, some phonons would be imaginary, and only their correction on a finer mesh of k-points makes them real, so λ is rougher than usual.", "The remaining notes are on the crystal's structure and ground state.", "The magnetic order is undecided, since a rougher run with opposed spins, which are slight within the atomic spheres, ended near or below parallel spins and wasn't followed up. DFT often gives a metal weak moments that the real one lacks, so this one's may not be real."]}, "run_times": {"this_property": ["r²SCAN single point, 2 runs (5 atoms): 7 s (72 k-points) and 15 s (845 k-points) on 4 vCPUs (Intel Xeon).", "r²SCAN relaxation (5 atoms, 400 k-points, 6 steps): 17 s on 4 vCPUs (Intel Xeon).", "r²SCAN DFPT electron–phonon coupling with its ground state, Boltzmann resistivity and Eliashberg equations, completed despite an imaginary phonon (5 atoms, 243 k-points, 9-point q-mesh, 4,608-point fine k- and q-mesh): 33 min on 16 vCPUs (Intel Xeon).", "r²SCAN DFPT electron–phonon coupling with its ground state, Boltzmann resistivity and Eliashberg equations (5 atoms, 288 k-points, 36-point q-mesh, 7,776-point fine k- and q-mesh): 21 min on 60 vCPUs (AMD EPYC).", "Together these used 30 vCPU-hours."]}}